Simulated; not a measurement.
{"material": "amorphous SiO₂/largely crystalline HfO₂ with an oxide layer of 75% Sc and 25% Ag", "family": "dipole layers between amorphous silica and largely crystalline hafnia", "design": {"dopant": "Sc", "codopant": "Ag", "share": 25}, "added_cations_1e14_per_cm2": {"Ag": 1.81, "Sc": 5.44}, "method": "Learned potentials made this structure. NEP89 quenched the two films, and PET-MAD relaxed them, and then, with every mass set to 25 u, melted the middle of the stack at 5000 K, held it at 3200 K for 4.5 ps, cooled it to 1400 K in 9 ps and then to 100 K, and relaxed it. r²SCAN at 500 eV (PAW, Γ point, dipole correction) then relaxed it for up to 12 steps, towards 0.12 eV/Å. Atoms tagged 0 stayed where the potentials put them, and those tagged 2 moved as one body. The undoped stacks' and crystalline oxides' values were calculated beforehand in the DFT code, with the same PAW files. A threshold shift is the vacuum step of a blank, which is the same stack with a layer of HfO₂, less this stack's.", "check_against_measurements": "This method missed its check: for six elements, differences between mean shifts were 0.32 V off, where 0.25 was allowed and predicting no change gives 0.44. That supports a large change's direction, and not its size. The other quantities are unchecked. No measured shift was compared for Ag. Measured with Sc alone, in other stacks: −0.05 V for a whole film of its oxide, with fixed charge taken out (Adachi et al., ECS Transactions 11(4), 157, 2007).", "limits": "There is no silicon channel, gate metal or fixed charge, and the layer was put at the interface by hand. The potentials have no explicit long-range electrostatics. PET-MAD's energies favour large dipoles more than r²SCAN's do, so it probably exaggerates differences between layers. The slab's free faces can set its gap. The melt's height is fixed by an assumed volume for each oxide, which the added thickness mostly repeats.", "note": "This is one small glass. Its step scatters from glass to glass by 0.6 to 1.2 V, depending on the layer, so only the mean of many is a prediction. A state's shares are as the DFT code divides it among the atoms, and another division would give other shares.", "zero_of_the_shifts": "The blank only adds HfO₂ to HfO₂, which should shift nothing, yet its vacuum step lies 0.26 ± 0.05 V from that of the stack with no layer, for an unknown cause. So the zero of these shifts is unsure by about that much, and those from the blank were mostly more negative than the measured ones.", "threshold_shift_of_all_cells_V": {"mean": -0.388, "standard_error": 0.074, "cells": 125, "mean_from_the_stack_with_no_layer": -0.122}, "r2SCAN": {"vacuum_step_hafnia_less_silica_eV": -0.077, "slab_gap_eV": 2.603, "highest_filled_state_shares": {"O": 0.87, "Si": 0.0, "Hf": 0.04, "Ag": 0.08, "Sc": 0.01}, "lowest_empty_state_shares": {"O": 0.44, "Si": 0.07, "Hf": 0.0, "Ag": 0.49, "Sc": 0.0}, "threshold_shift_V": -1.784, "largest_force_left_eV_per_angstrom": 0.105, "dopants": {"Ag": {"effective_coordination_number": 3.51, "oxygen_bond_angstrom": 2.334, "share_of_its_oxygens_on_Si": 0.71, "share_of_its_oxygens_on_Hf": 0.29}, "Sc": {"effective_coordination_number": 5.2, "oxygen_bond_angstrom": 2.101, "share_of_its_oxygens_on_Si": 0.27, "share_of_its_oxygens_on_Hf": 0.81}}, "Si_O_Si_bridges": 44, "oxygens_on_one_Si": 8, "O_O_bonds": 0}, "structure_from_the_learned_potentials": {"cell_angstrom": [10.5, 10.5, 29.0], "elements": "O O O O Si O Si O O O O O Si O O Si Si Si O Si Si O O O Si O Si O O Si O O O Si O O O O O Si Si O O Si O O O O O Si Si O O O O O O Si Si O Si O O O Si Si O O Si O O Si O Hf Hf O O O O O O O O O O O O Hf O O Hf Hf O O O Hf Hf O O Hf O Hf Hf O Hf Hf Hf Hf O O Hf O Hf O O O O O O O O O O Hf O O O O Hf Hf Hf Hf O O O O Hf O Hf O O Hf O O O Ag O O Sc O Ag O Sc Sc O Sc O O Sc O O Sc", "tags": "010011110010000101000110111100010010000011101100100010111111000110101101212112222211122112221222111211121121112222121111211121222112122222212111111111111111111111", "positions_angstrom": [[7.958, 3.794, 7.835], [6.168, 8.551, 10.233], [5.118, 6.359, 5.535], [9.864, 5.05, 6.284], [2.89, 9.711, 9.766], [0.825, 2.901, 10.034], [3.242, 4.384, 11.063], [6.465, 10.228, 12.238], [9.252, 0.925, 7.986], [0.346, 1.408, 5.853], [4.76, 4.489, 11.613], [6.62, 9.999, 7.849], [1.799, 3.466, 8.797], [5.679, 4.941, 7.623], [5.818, 0.955, 5.676], [10.045, 0.221, 12.126], [1.825, 1.175, 6.531], [6.132, 8.663, 11.879], [1.164, 7.209, 6.742], [4.845, 2.131, 6.226], [5.746, 4.946, 5.991], [6.573, 3.766, 9.877], [7.618, 0.738, 10.083], [1.703, 10.051, 6.536], [1.663, 1.907, 11.149], [2.479, 5.824, 11.106], [8.178, 6.36, 12.156], [7.289, 4.959, 12.091], [5.318, 7.782, 7.864], [0.31, 5.913, 7.316], [3.46, 8.271, 6.19], [0.788, 1.279, 12.334], [8.858, 8.914, 9.015], [5.643, 9.071, 8.798], [2.84, 8.602, 10.931], [2.117, 8.838, 8.615], [7.311, 4.863, 5.526], [4.976, 3.59, 5.474], [1.847, 2.175, 7.819], [2.095, 8.552, 7.016], [9.597, 7.527, 9.65], [2.296, 4.002, 19.322], [7.312, 7.693, 12.434], [9.296, 1.217, 6.356], [9.235, 0.458, 15.29], [3.206, 3.893, 9.481], [4.357, 10.012, 9.116], [9.771, 6.56, 8.341], [8.642, 6.542, 10.564], [6.4, 3.652, 8.307], [5.002, 7.804, 6.264], [8.697, 2.614, 5.78], [0.484, 7.561, 10.521], [8.28, 0.032, 5.807], [10.079, 0.111, 10.461], [6.462, 2.378, 11.984], [3.684, 5.733, 14.342], [8.916, 0.044, 9.33], [7.284, 0.997, 11.68], [0.779, 9.022, 15.492], [6.719, 10.214, 6.211], [3.318, 1.574, 5.953], [5.481, 2.404, 7.736], [8.699, 1.118, 12.451], [0.026, 10.337, 15.998], [8.514, 4.124, 6.338], [2.383, 0.685, 10.305], [6.064, 8.851, 5.587], [6.253, 3.898, 11.454], [4.814, 8.24, 12.639], [1.253, 4.799, 8.048], [1.886, 7.358, 11.396], [6.167, 2.482, 21.702], [8.545, 9.315, 19.35], [7.631, 2.48, 23.095], [9.898, 9.679, 17.539], [10.028, 4.356, 19.835], [0.913, 5.982, 21.705], [0.914, 9.487, 21.702], [0.916, 2.485, 21.712], [8.889, 9.495, 21.504], [3.678, 7.736, 23.461], [7.399, 7.706, 19.714], [10.352, 2.409, 18.253], [1.884, 6.27, 18.15], [6.484, 4.228, 23.524], [3.641, 9.496, 21.505], [0.826, 0.556, 18.457], [6.098, 8.147, 15.436], [3.676, 4.234, 23.472], [5.054, 7.73, 21.995], [7.636, 5.979, 23.094], [7.164, 6.018, 17.468], [1.239, 7.735, 23.514], [8.892, 2.483, 21.512], [5.048, 0.732, 21.994], [2.788, 5.701, 16.155], [8.909, 7.654, 15.494], [4.891, 0.732, 19.873], [10.298, 0.735, 21.997], [7.586, 0.715, 19.344], [5.443, 7.773, 17.214], [3.566, 9.602, 19.364], [6.489, 7.73, 23.52], [3.411, 5.788, 19.38], [6.171, 0.771, 17.882], [7.636, 9.484, 23.091], [3.682, 2.544, 19.418], [9.987, 0.575, 19.945], [2.443, 0.967, 19.465], [2.386, 5.982, 23.091], [6.163, 9.482, 21.705], [2.384, 2.484, 23.099], [8.924, 4.234, 23.468], [4.84, 4.282, 19.863], [1.232, 0.732, 23.523], [4.937, 2.482, 17.861], [7.53, 2.635, 17.69], [4.317, 7.69, 19.642], [7.517, 4.304, 19.566], [8.923, 0.732, 23.469], [9.662, 4.008, 16.31], [1.836, 7.51, 13.002], [8.551, 6.111, 19.427], [6.481, 0.732, 23.52], [1.833, 9.17, 18.471], [3.674, 0.735, 23.468], [1.235, 4.236, 23.526], [10.301, 7.735, 21.992], [8.715, 2.552, 19.417], [8.57, 5.698, 16.011], [10.3, 4.232, 22.0], [9.973, 7.8, 19.776], [8.891, 5.985, 21.508], [8.928, 7.736, 23.461], [3.643, 5.98, 21.508], [2.385, 9.487, 23.089], [3.641, 2.487, 21.513], [5.048, 4.229, 21.999], [9.772, 6.098, 17.74], [6.165, 5.978, 21.709], [0.563, 4.32, 17.89], [4.521, 5.696, 17.644], [2.078, 3.963, 16.666], [10.089, 9.337, 12.877], [9.32, 4.209, 9.978], [4.738, 9.698, 17.75], [1.037, 6.519, 15.656], [0.033, 7.702, 14.106], [7.209, 9.212, 17.636], [5.537, 4.864, 14.62], [3.651, 7.682, 16.202], [0.654, 7.766, 17.358], [7.664, 9.389, 15.694], [2.613, 3.063, 11.815], [3.727, 7.69, 14.139], [6.797, 0.813, 15.982], [7.36, 4.168, 15.26], [8.232, 2.423, 15.834], [1.102, 0.895, 16.507], [9.349, 6.194, 13.215], [6.138, 4.242, 18.116]]}, "structure_after_r2SCAN": {"cell_angstrom": [10.5, 10.5, 29.0], "elements": "O O O O Si O Si O O O O O Si O O Si Si Si O Si Si O O O Si O Si O O Si O O O Si O O O O O Si Si O O Si O O O O O Si Si O O O O O O Si Si O Si O O O Si Si O O Si O O Si O Hf Hf O O O O O O O O O O O O Hf O O Hf Hf O O O Hf Hf O O Hf O Hf Hf O Hf Hf Hf Hf O O Hf O Hf O O O O O O O O O O Hf O O O O Hf Hf Hf Hf O O O O Hf O Hf O O Hf O O O Ag O O Sc O Ag O Sc Sc O Sc O O Sc O O Sc", "tags": "010011110010000101000110111100010010000011101100100010111111000110101101212112222211122112221222111211121121112222121111211121222112122222212111111111111111111111", "positions_angstrom": [[7.958, 3.794, 7.835], [6.208, 8.617, 10.23], [5.118, 6.359, 5.535], [9.864, 5.05, 6.284], [2.9, 9.685, 9.778], [0.862, 2.893, 10.047], [3.238, 4.409, 11.067], [6.832, 10.139, 12.327], [9.252, 0.925, 7.986], [0.346, 1.408, 5.853], [4.773, 4.53, 11.587], [6.62, 9.999, 7.849], [1.799, 3.466, 8.797], [5.679, 4.941, 7.623], [5.818, 0.955, 5.676], [10.021, 0.362, 12.023], [1.825, 1.175, 6.531], [6.092, 8.73, 11.871], [1.164, 7.209, 6.742], [4.845, 2.131, 6.226], [5.746, 4.946, 5.991], [6.524, 3.657, 9.868], [7.586, 0.715, 10.047], [1.703, 10.051, 6.536], [1.723, 1.9, 11.146], [2.437, 5.818, 11.163], [8.026, 6.312, 12.141], [7.389, 4.793, 11.951], [5.318, 7.782, 7.864], [0.31, 5.913, 7.316], [3.46, 8.271, 6.19], [0.84, 1.279, 12.326], [8.858, 8.914, 9.015], [5.643, 9.071, 8.798], [2.837, 8.528, 10.879], [2.117, 8.838, 8.615], [7.311, 4.863, 5.526], [4.976, 3.59, 5.474], [1.847, 2.175, 7.819], [2.095, 8.552, 7.016], [9.573, 7.521, 9.652], [1.876, 4.325, 19.088], [6.91, 7.436, 12.422], [9.296, 1.217, 6.356], [8.849, 0.644, 14.982], [3.199, 3.927, 9.477], [4.357, 10.012, 9.116], [9.771, 6.56, 8.341], [8.602, 6.622, 10.619], [6.4, 3.652, 8.307], [5.002, 7.804, 6.264], [8.697, 2.614, 5.78], [0.468, 7.546, 10.481], [8.28, 0.032, 5.807], [10.108, 0.215, 10.371], [6.334, 2.282, 11.962], [3.511, 6.084, 14.242], [8.901, 0.041, 9.31], [7.327, 1.019, 11.646], [0.436, 9.255, 15.371], [6.719, 10.214, 6.211], [3.318, 1.574, 5.953], [5.481, 2.404, 7.736], [8.772, 1.424, 12.248], [-0.388, 10.566, 15.771], [8.514, 4.124, 6.338], [2.418, 0.669, 10.308], [6.064, 8.851, 5.587], [6.211, 3.816, 11.439], [4.681, 8.752, 12.543], [1.253, 4.799, 8.048], [1.828, 7.364, 11.412], [5.682, 2.81, 21.411], [8.069, 9.636, 19.037], [7.147, 2.808, 22.804], [9.462, 9.991, 17.303], [9.575, 4.686, 19.547], [0.429, 6.311, 21.414], [0.429, 9.815, 21.411], [0.432, 2.814, 21.421], [8.405, 9.824, 21.214], [3.193, 8.064, 23.17], [6.883, 7.991, 19.261], [9.956, 2.735, 18.011], [1.482, 6.592, 17.938], [5.999, 4.556, 23.233], [3.156, 9.825, 21.215], [0.38, 0.88, 18.206], [5.62, 8.405, 15.227], [3.191, 4.562, 23.181], [4.569, 8.059, 21.705], [7.152, 6.307, 22.803], [6.813, 6.262, 17.096], [0.754, 8.063, 23.223], [8.407, 2.811, 21.222], [4.563, 1.061, 21.703], [2.412, 6.054, 15.937], [8.522, 8.003, 15.242], [4.446, 1.08, 19.593], [9.813, 1.064, 21.706], [7.133, 1.028, 19.018], [5.131, 8.066, 17.148], [3.146, 9.945, 19.081], [6.004, 8.058, 23.229], [3.011, 6.093, 19.13], [5.758, 1.11, 17.528], [7.152, 9.812, 22.8], [3.272, 2.869, 19.121], [9.512, 0.903, 19.657], [2.025, 1.306, 19.132], [1.901, 6.311, 22.8], [5.679, 9.81, 21.415], [1.9, 2.812, 22.808], [8.439, 4.562, 23.177], [4.417, 4.58, 19.587], [0.748, 1.061, 23.232], [4.536, 2.803, 17.549], [7.15, 2.951, 17.372], [3.927, 8.024, 19.338], [7.071, 4.606, 19.277], [8.438, 1.06, 23.178], [9.363, 4.263, 16.026], [1.634, 7.641, 12.965], [8.105, 6.392, 19.101], [5.996, 1.061, 23.229], [1.388, 9.484, 18.275], [3.19, 1.064, 23.177], [0.751, 4.565, 23.235], [9.816, 8.063, 21.701], [8.286, 2.868, 19.123], [8.319, 5.969, 15.645], [9.815, 4.56, 21.709], [9.494, 8.119, 19.443], [8.406, 6.313, 21.217], [8.444, 8.065, 23.17], [3.159, 6.308, 21.217], [1.9, 9.815, 22.798], [3.156, 2.816, 21.223], [4.564, 4.557, 21.708], [9.374, 6.37, 17.468], [5.68, 6.306, 21.418], [0.2, 4.631, 17.634], [4.173, 6.011, 17.44], [1.777, 4.292, 16.467], [9.852, 9.46, 12.702], [9.248, 4.021, 10.227], [4.365, 10.024, 17.501], [0.58, 6.722, 15.504], [-0.182, 7.918, 13.99], [6.814, 9.54, 17.293], [5.276, 5.092, 14.484], [3.281, 7.994, 16.137], [0.209, 8.066, 17.252], [7.252, 9.67, 15.344], [2.673, 3.054, 11.805], [3.837, 8.057, 14.196], [6.427, 1.122, 15.653], [7.139, 4.407, 14.871], [7.952, 2.71, 15.562], [0.639, 1.186, 16.249], [9.075, 6.247, 13.339], [5.731, 4.55, 17.802]]}, "run_times": ["melt and quench of 2 cells with the learned potential PET-MAD, 64 runs (162 atoms): 1,986 to 4,595 s each on 4 vCPUs (AMD EPYC, Intel Xeon).", "r²SCAN relaxation, 125 runs (162 atoms): 136 to 668 s each on 16 vCPUs (AMD EPYC, Intel Xeon).", "HSE06 single point, 4 runs (162 atoms): 524 to 683 s each on 16 vCPUs (AMD EPYC)."]}